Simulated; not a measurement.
{"series": "Reduction of Co(III) with 4 × L, at a net charge of −1, to Co(II), with no proton", "what_changes": "the ligand L", "about": "These values are gathered from the members' own records, and the series may have further members that aren't given here. A pair of members is compared in the methods that have both. The methods disagree on it if two put it in opposite orders, each by more than any stated margin, and it's otherwise too close to tell if one is within that margin. Signs are counted likewise. A percentage is null where the mean size is within the margin. Agreement between methods doesn't show that they're right.", "quantities": [{"quantity": "standard potential against the hydrogen electrode, in V, with 12 outer waters", "methods_and_checks": ["Single points in def2-TZVPD and SMD water, with any CCSD(T) in a local approximation (DLPNO) and near its basis limit, on B3LYP-D4's structures and vibrations of the lowest forms that a learned potential proposed, at 25 °C. Any CCSD(T) has ωB97M-V's outer waters. All methods share their arrangements, which scatter by about 6 kJ/mol a solute, so small differences between members may be chance. Against 76 potentials that were measured, or follow from measured constants, ωB97M-V's values with 12 outer waters were 0.20 V off on average (34% of their mean size), with a mean error of +0.12. The other methods' average misses were: PBE0-D3(BJ) 0.19, r²SCAN-D4 0.31, CCSD(T) 0.08 (on 12). Between like-charged cases that differ only in the ion or the ligand, the 104 changes were off by 35% of their measured mean size, and 96% of the 83 of 0.2 V or more had the right sign. Within one oxidation state, the 46 changes were off by 14% of their measured mean size, and 100% of the 35 of 0.2 V or more had the right sign. The check of ωB97M-V, whose marks were 0.3 V, 50% and 85%, was passed."], "members": [{"member": "chloride", "note": "[CoCl₄(H₂O)₂]⁻ + e⁻ ⇌ [CoCl₄]²⁻ + 2 H₂O. For a cluster of [CoCl₄(H₂O)₂]⁻: Its closed shell is unstable: letting the spins polarise lowers PBE0's energy by 0.01 eV in a small basis, but the energies are the closed shell's. Its record lists a doubt.", "ωB97M-V": 1.84, "PBE0-D3(BJ)": 2.19, "r²SCAN-D4": 1.16}, {"member": "fluoride", "note": "[CoF₄(H₂O)₂]⁻ + e⁻ ⇌ [CoF₄(H₂O)₂]²⁻.", "ωB97M-V": 1.41, "PBE0-D3(BJ)": 1.63, "r²SCAN-D4": 0.72}], "agreement": {"margin": 0.05, "all methods": {"on_each_member's_sign": {"agree": 2, "disagree": 0}, "on_each_pair's_order": {"agree": 1, "disagree": 0}}, "PBE0-D3(BJ) against ωB97M-V": {"on_each_member's_sign": {"agree": 2, "disagree": 0}, "on_each_pair's_order": {"agree": 1, "disagree": 0}, "mean_difference": 0.285, "mean_absolute_difference_as_percent_of_the_mean_size": 17.5, "mean_absolute_difference_in_changes_between_members_as_percent_of_their_mean_size": 30.2}, "r²SCAN-D4 against ωB97M-V": {"on_each_member's_sign": {"agree": 2, "disagree": 0}, "on_each_pair's_order": {"agree": 1, "disagree": 0}, "mean_difference": -0.685, "mean_absolute_difference_as_percent_of_the_mean_size": 42.2, "mean_absolute_difference_in_changes_between_members_as_percent_of_their_mean_size": 2.3}}}, {"quantity": "standard potential against the hydrogen electrode, in V, with no outer waters", "methods_and_checks": ["Single points in def2-TZVPD and SMD water, with any CCSD(T) in a local approximation (DLPNO) and near its basis limit, on B3LYP-D4's structures and vibrations of the lowest forms that a learned potential proposed, at 25 °C. Each species' form was chosen by ωB97M-V, allowing for outer waters, and so needn't be its lowest without them, or in another method. Against 76 potentials that were measured, or follow from measured constants, ωB97M-V's values with no outer waters were 0.47 V off on average (83% of their mean size), with a mean error of +0.43. The other methods' average misses were: PBE0-D3(BJ) 0.36, r²SCAN-D4 0.27, LC-ωPBE-D3(BJ) 0.44, CCSD(T) 0.29 (on 12). Between like-charged cases that differ only in the ion or the ligand, the 104 changes were off by 29% of their measured mean size, and 99% of the 83 of 0.2 V or more had the right sign. Within one oxidation state, the 46 changes were off by 18% of their measured mean size, and 100% of the 35 of 0.2 V or more had the right sign. The check of ωB97M-V, whose marks were 0.3 V, 50% and 85%, was missed."], "members": [{"member": "chloride", "note": "[CoCl₄(H₂O)₂]⁻ + e⁻ ⇌ [CoCl₄]²⁻ + 2 H₂O. For [CoCl₄(H₂O)₂]⁻: Its closed shell is unstable: letting the spins polarise lowers PBE0's energy by 0.01 eV in a small basis, but the energies are the closed shell's. Its record lists a doubt.", "ωB97M-V": 2.29, "PBE0-D3(BJ)": 2.31, "r²SCAN-D4": 1.4, "LC-ωPBE-D3(BJ)": 2.21}, {"member": "fluoride", "note": "[CoF₄(H₂O)₂]⁻ + e⁻ ⇌ [CoF₄]²⁻ + 2 H₂O.", "ωB97M-V": 1.38, "PBE0-D3(BJ)": 1.53, "r²SCAN-D4": 0.5, "LC-ωPBE-D3(BJ)": 1.45}], "agreement": {"margin": 0.05, "all methods": {"on_each_member's_sign": {"agree": 2, "disagree": 0}, "on_each_pair's_order": {"agree": 1, "disagree": 0}}, "PBE0-D3(BJ) against ωB97M-V": {"on_each_member's_sign": {"agree": 2, "disagree": 0}, "on_each_pair's_order": {"agree": 1, "disagree": 0}, "mean_difference": 0.085, "mean_absolute_difference_as_percent_of_the_mean_size": 4.6, "mean_absolute_difference_in_changes_between_members_as_percent_of_their_mean_size": 14.3}, "r²SCAN-D4 against ωB97M-V": {"on_each_member's_sign": {"agree": 2, "disagree": 0}, "on_each_pair's_order": {"agree": 1, "disagree": 0}, "mean_difference": -0.885, "mean_absolute_difference_as_percent_of_the_mean_size": 48.2, "mean_absolute_difference_in_changes_between_members_as_percent_of_their_mean_size": 1.1}, "LC-ωPBE-D3(BJ) against ωB97M-V": {"on_each_member's_sign": {"agree": 2, "disagree": 0}, "on_each_pair's_order": {"agree": 1, "disagree": 0}, "mean_difference": -0.005, "mean_absolute_difference_as_percent_of_the_mean_size": 4.1, "mean_absolute_difference_in_changes_between_members_as_percent_of_their_mean_size": 16.5}}}]}